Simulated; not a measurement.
{"formula": "ZrTiIr2", "space_group": "Cmcm", "property": "electric field gradients and quadrupole couplings", "method": {"name": "r²SCAN", "program": "dft", "known_error": "These runs use's own PAW data, which differ from the ground state's."}, "notes": ["The gradients are for atoms at rest. Vzz is the tensor's principal value of largest size. A coupling is the size of eQVzz/h, for the isotope's tabulated quadrupole moment Q (Stone, IAEA, INDC(NDS)-0833, 2021). A site's number counts its element's sites in the structure's order.", "Spin–orbit coupling is left out, which can move the gradients at and beside Ir. In our tests it moved some heavy elements' by next to nothing, and Bi's in Bi₂Se₃ by over half."], "caution": "Some of these results are doubtful; see the notes after them.", "structure": {"cell": {"a": 3.181, "b": 19.204, "c": 4.366}, "sites": [["Zr", "4c", 0, 0.1927, 0.25], ["Ti", "4c", 0, 0.9431, 0.25], ["Ir", "4c", 0, 0.3375, 0.25], ["Ir", "4c", 0, 0.5542, 0.25]], "relaxed_in": "r²SCAN", "starting_structure": "a guess, made by putting other elements into another crystal's structure, and relaxing or resizing it with learned potentials"}, "values": {"sites": {"Zr": {"Vzz_1e21_V_per_m2": -3.43, "asymmetry": 0.45, "isotope": "91Zr", "quadrupole_coupling_size_MHz": 14.6, "highest_NQR_line_MHz": 4.23}, "Ti": {"Vzz_1e21_V_per_m2": 2.14, "asymmetry": 0.27, "isotope": "49Ti", "quadrupole_coupling_size_MHz": 12.8, "highest_NQR_line_MHz": 2.72}, "Ir1": {"Vzz_1e21_V_per_m2": 21.7, "asymmetry": 0.02, "Vzz_axis": "along a", "isotope": "191Ir", "quadrupole_coupling_size_MHz": 428, "highest_NQR_line_MHz": 214}, "Ir2": {"Vzz_1e21_V_per_m2": 16.4, "asymmetry": 0.39, "Vzz_axis": "along a", "isotope": "191Ir", "quadrupole_coupling_size_MHz": 324, "highest_NQR_line_MHz": 166}}}, "ground_state": {"method": "r²SCAN", "program": "dft", "energy_above_hull_meV_per_atom": 0, "magnetic_order": "none"}, "notes_on_the_results": {"notes": ["By Löwdin's projections in the DFT code, Ir1's d orbitals hold 7.99 electrons, and dxy + dx²−y² − (dxz + dyz)/2 − dz² is 0.00, with z along the axis of Vzz; Ir2's d orbitals hold 8.00 electrons, and dxy + dx²−y² − (dxz + dyz)/2 − dz² is −0.01, with z along the axis of Vzz. These counts move charge from anions to cations, so they compare only between sites with like neighbours, and to about 0.03 electron. A positive imbalance makes Vzz more positive, but uneven p orbitals, which aren't counted, often outweigh it.", "The gradient at Ir1 and Ir2 is less sure than the known error says.", "At Zr and Ti, a coarser mesh of k-points may change the gradient by up to a quarter, or by 0.04 × 10²¹ V/m² where it is small."]}, "run_times": {"this_property": ["r²SCAN single point with electric field gradients (8 atoms, 3,600 k-points): 3.5 min on 4 vCPUs (Intel Xeon).", "r²SCAN single point with electric field gradients on a coarser k-mesh as a check (8 atoms, 1,440 k-points): 19 s on 4 vCPUs (AMD EPYC).", "r²SCAN single point (8 atoms, 630 k-points): 34 s on 4 vCPUs (AMD EPYC).", "Together these used 18 vCPU-minutes."]}}